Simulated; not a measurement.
{"formula": "Ba2AlRuO6", "space_group": "Fm-3m", "property": "infrared spectrum", "method": {"name": "r²SCAN, from the harmonic vibrations at Γ and the Born charges, with those charges from Berry phases, and with the electronic permittivity in HSE06", "program": "dft", "known_error": "In our tests of r²SCAN on 200 measured infrared and Raman lines of 41 crystals, half of the frequencies were within 1.6% and nine in ten within 7%, soft ones worst, but no intensity was compared with a measurement; none of those tests was on a magnet."}, "notes": ["In our tests HSE06's electronic permittivity was 5% below the measured one in MnO, and 7 to 25% below PBEsol+U's in four oxides.", "By symmetry, the optical modes are A1g + Eg + 2T2g, seen in Raman spectra alone; 4T1u, seen in infrared spectra alone; and T1g + T2u, seen in neither.", "Only a few kinds of bond are examined in naming a mode's motion, so it may also stretch others.", "The magnetic order has less symmetry than the atoms, and the modes are averaged over its domains, so any splitting that it causes is left out.", "The lines are at their harmonic, transverse frequencies. Stability away from Γ wasn't calculated. Intensities are areas, averaged over directions and for a mole of the formula as it's written. A relative one has the largest as 100, and is null where symmetry forbids the line. Only the main shares of the kinetic energy are given.", "The remaining notes are on the crystal's structure and ground state.", "r²SCAN can choose the wrong magnetic order, or give one to a crystal that really has none."], "caution": "The crystal's structure or ground state is in some doubt; see the notes after the results.", "structure": {"cell": {"a": 7.894}, "sites": [["Ba", "8c", 0.25, 0.25, 0.25], ["Al", "4a", 0, 0, 0], ["Ru", "4b", 0.5, 0.5, 0.5], ["O", "24e", 0.2485, 0, 0]], "relaxed_in": "r²SCAN", "starting_structure": "a calculated one from the Alexandria database"}, "values": {"infrared_active_lines": 4, "strongest_line_cm-1": 272, "its_intensity_km_per_mol": 10074, "total_intensity_km_per_mol": 13008, "highest_polar_longitudinal_frequency_cm-1": 675, "lines": [{"frequency_cm-1": 142, "symmetry": "T2g", "relative_intensity": null, "raman_active": true, "kinetic_energy": "Ba 100%"}, {"frequency_cm-1": 179, "symmetry": "T1u", "relative_intensity": 7, "raman_active": false, "kinetic_energy": "Ba 44%, Ru 32%, O 20%"}, {"frequency_cm-1": 211, "symmetry": "T1g", "relative_intensity": null, "raman_active": false, "kinetic_energy": "O 100%"}, {"frequency_cm-1": 272, "symmetry": "T1u", "relative_intensity": 100, "raman_active": false, "kinetic_energy": "Al 63%, O 34%", "motion": "stretches Al–O"}, {"frequency_cm-1": 326, "symmetry": "T2u", "relative_intensity": null, "raman_active": false, "kinetic_energy": "O 100%"}, {"frequency_cm-1": 375, "symmetry": "T1u", "relative_intensity": 6, "raman_active": false, "kinetic_energy": "O 40%, Ru 38%, Al 21%"}, {"frequency_cm-1": 415, "symmetry": "T2g", "relative_intensity": null, "raman_active": true, "kinetic_energy": "O 100%"}, {"frequency_cm-1": 438, "symmetry": "Eg", "relative_intensity": null, "raman_active": true, "kinetic_energy": "O 100%", "motion": "stretches Ru–O and Al–O"}, {"frequency_cm-1": 538, "symmetry": "T1u", "relative_intensity": 16, "raman_active": false, "kinetic_energy": "O 87%", "motion": "stretches Ru–O"}, {"frequency_cm-1": 723, "symmetry": "A1g", "relative_intensity": null, "raman_active": true, "kinetic_energy": "O 100%", "motion": "stretches Ru–O and Al–O"}]}, "ground_state": {"method": "r²SCAN", "program": "dft", "energy_above_hull_meV_per_atom": 28, "magnetic_order": "antiferromagnetic"}, "notes_on_the_results": {"notes": ["The Born charges, as means over directions and each element's atoms, are 2.78 for Ba, 5.12 for Al, 5.32 for Ru and −2.67 for O. A line's dipole needn't follow from the mean Born charges, since their principal values run from −4.16 to −1.92 for O. A flat surface's strongest phonon polariton, at which the permittivity is −1, lies at 643 cm⁻¹, and most of its motion is that of lines of higher frequency than the one at 272 cm⁻¹.", "The remaining notes are on the crystal's structure and ground state.", "The crystal lies 28 meV per atom above another structure of this formula, one from our own calculations in space group P-3m1.", "Without a U, the gap in r²SCAN of a compound with moments on an open d shell can be several times too narrow.", "The ground state leaves out spin–orbit coupling, which is strong on Ru, and can change or remove the moments, and with them the order and any gap."]}, "run_times": {"this_property": ["r²SCAN finite-difference Γ-point phonons with their ground state (20 atoms, 96 k-points, spin-polarised): 2.3 min on 16 vCPUs (Intel Xeon).", "r²SCAN single point with Berry-phase polarisation, 13 runs (20 atoms, 245 k-points, spin-polarised): 9 to 52 s each on 16 vCPUs, summing to 4.2 min.", "HSE06 single point (20 atoms, 36 k-points, spin-polarised): 13 s on 16 vCPUs (AMD EPYC).", "HSE06 DFPT permittivity and Born charges with their ground state (20 atoms, 36 k-points, further k-points of its own for the field's response, spin-polarised): 4.0 min on 32 vCPUs (Intel Xeon).", "Together these used 4.0 vCPU-hours."]}}